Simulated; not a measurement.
{"formula": "BaCuScS3", "space_group": "Cmcm", "property": "self-trapping of a carrier as a small polaron", "of": {"carrier": "electron"}, "method": {"name": "r²SCAN supercell at one k-point, searched from several distortions in PBEsol, with the carrier's self-interaction avoided by taking its energy from an orbital of the distorted, neutral cell and its forces from a run with a twentieth of it", "program": "VASP 6.6.1, with our DFT code for the permittivities", "known_error": "In 34 cases in oxides and halides, of which only three were free holes, it agreed with measurement on whether a carrier traps itself."}, "notes": ["A starting distortion around a single atom was calculated for Sc and Ba, and for no other element.", "Only a few of the crystal's bonds and sites were distorted, so a trap elsewhere isn't ruled out.", "The remaining notes are on the crystal's structure and ground state.", "r²SCAN puts Cu's and Ag's filled d levels too high, so such a compound's gap is typically 0.6 to 1.1 eV too narrow, and can close."], "structure": {"cell": {"a": 3.894, "b": 13.446, "c": 9.804}, "sites": [["Ba", "4c", 0, 0.256, 0.25], ["Cu", "4c", 0, 0.5329, 0.25], ["Sc", "4a", 0, 0, 0], ["S", "4c", 0, 0.9375, 0.25], ["S", "8f", 0, 0.3732, 0.5544]], "relaxed_in": "r²SCAN", "starting_structure": "a calculated one from the Materials Project"}, "values": {"trapping_energy_eV": 0.0}, "ground_state": {"method": "r²SCAN", "program": "our DFT code", "energy_above_hull_meV_per_atom": 0, "magnetic_order": "none"}, "notes_on_the_results": {"notes": ["The supercell has 60 atoms, and its images lie 9.8 Å apart. In that cell, at one mean-value k-point, away from Γ, VASP relaxed three starting distortions with PBEsol, in which none bound the electron, and then the likeliest of them with r²SCAN. In r²SCAN, at that k-point, the undistorted cell's lowest empty orbital is 62% on Sc, 20% on Ba, 10% on Cu and 8% on S, counting only what lies within spheres about the atoms, which would miss much of it if it is s-like.", "No self-trapped electron was found. From the likeliest starting structure it spread too far to count as localised in both functionals, even when the forces that it exerts on the atoms were artificially increased. So the trapping energy is given as 0. A large polaron, wider than the cell, isn't ruled out."]}, "run_times": {"this_property": ["Our DFT code, r²SCAN single point (12 atoms, 48 k-points): 8 s on 4 vCPUs (AMD EPYC).", "Our DFT code, r²SCAN DFPT Γ-point phonons, permittivity and Born charges with their ground state (12 atoms, 96 k-points, further k-points of its own for the field's response): 51 s on 16 vCPUs (AMD EPYC).", "pydefect, finite-size charge corrections: 2 s on 4 vCPUs (Intel Xeon)."]}}